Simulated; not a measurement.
{"formula": "Pt3Bi2S2", "space_group": "C2/m", "property": "relaxed structure and formation energy", "method": {"name": "r²SCAN", "program": "dft", "known_error": "On compounds other than oxides and halides in our tests, it missed measured formation enthalpies by 0.06 eV per atom and volumes by 1.6% on average. Its competing phases and elements may have used any of our builds. Put on one zero, their energies agreed within 0.13 meV per atom in nine of ten, but about one magnetic run in fifty ended in another state."}, "notes": ["A learned potential took the relaxation's first steps, and DFT finished it. No distortion of lower symmetry was looked for, except any that an order of spins or orbitals brings, so the crystal may be unstable against one.", "The values with spin–orbit coupling rest on a further run, with no atom moved. All the others leave it out. In our tests on four compounds of Pb, formation energies lay 0.12 eV per atom below measured enthalpies on average without the coupling, and 0.03 below with it.", "The hull is built from a list of measured and predicted phases of these elements, in the same method. Most of those were relaxed by a learned potential and then loosely by DFT, which in a few left the potential's cell as it was.", "In our tests the cohesive energies of 22 transition metals missed by 0.4 eV per atom on average, and a compound carries its elements' errors in proportion.", "Without spin–orbit coupling, which lowers free atoms of Tl, Pb, Bi and Po, the cohesive energy is too high.", "The states at the Fermi level are averaged over about 0.1 eV.", "A label such as Pt1 counts that element's sites, in the structure's order.", "The formation energy is relative to fcc Pt, rhombohedral Bi and orthorhombic S₈."], "structure": {"cell": {"a": 11.655, "b": 8.945, "c": 8.414, "beta": 134.89}, "sites": [["Pt", "4e", 0.25, 0.25, 0], ["Pt", "4g", 0, 0.2359, 0], ["Pt", "4i", 0.2057, 0, 0.6615], ["Bi", "4i", 0.0242, 0, 0.7926], ["Bi", "4i", 0.4943, 0, 0.2102], ["S", "8j", 0.218, 0.2596, 0.692]], "relaxed_in": "r²SCAN", "before_relaxation": {"source": "a guess, made by putting other elements into another crystal's structure, and relaxing or resizing it with learned potentials", "space_group": "C2/m", "cell": {"a": 11.81, "b": 8.905, "c": 8.351, "beta": 134.89}, "sites": [["Pt", "4e", 0.25, 0.25, 0], ["Pt", "4g", 0, 0.2267, 0], ["Pt", "4i", 0.2161, 0, 0.6733], ["Bi", "4i", 0.0251, 0, 0.7857], ["Bi", "4i", 0.4886, 0, 0.204], ["S", "8j", 0.2216, 0.2616, 0.6927]]}}, "values": {"formation_energy_eV_per_atom": -0.362, "energy_above_hull_meV_per_atom": 68, "cohesive_energy_eV_per_atom": 4.29, "band_gap_eV": 0.0, "states_at_fermi_level_per_eV_per_atom": 0.23, "unenhanced_sommerfeld_coefficient_mJ_per_K2_per_mol_of_atoms": 0.55, "density_g_per_cm3": 11.41, "volume_Å3_per_atom": 22.19, "magnetic_order": "none", "formation_energy_with_spin_orbit_eV_per_atom": -0.294, "band_gap_with_spin_orbit_eV": 0.0, "states_at_fermi_level_with_spin_orbit_per_eV_per_atom": 0.3, "dimensions_of_bonding": 3, "is_polar": false, "nearest_neighbours_Å": {"Pt–S": 2.33, "Pt–Bi": 2.71}, "neighbours": {"Pt1": "2 S at 2.35 Å (180° apart), 4 Bi (2 at 2.91 and 2 at 3.02 Å) and 2 Pt at 2.92 Å", "Pt2": "2 S at 2.34 Å (178° apart), 4 Bi (2 at 2.88 and 2 at 2.98 Å) and 2 Pt at 2.92 Å", "Pt3": "2 S at 2.33 Å (171° apart) and 4 Bi at 2.71 to 3.27 Å", "Bi1": "6 Pt at 2.71 to 3.00 Å", "Bi2": "6 Pt at 2.84 to 3.27 Å", "S": "3 Pt (1 at 2.33, 1 at 2.34 and 1 at 2.35 Å)"}, "shortest_distances_of_other_pairs_Å": {"Bi–Bi": 3.63}, "lowest_mixture_of_other_formulas": [{"formula": "PtS", "space_group": "P4_2/mmc", "share_of_atoms": 0.571, "formation_energy_eV_per_atom": -0.546, "structure_is_from": "the Materials Project"}, {"formula": "PtBi2", "space_group": "Pbca", "share_of_atoms": 0.429, "formation_energy_eV_per_atom": -0.276, "structure_is_from": "the Materials Project"}], "energy_above_that_mixture_meV_per_atom": 68}, "measured": ["Measured on Bi2Pt3S2 (I213): volume 21.25 Å³/atom (diffraction)."], "notes_on_the_results": {"notes": ["Another structure of this formula, a measured one (COD 7128637) in space group I2_13, lies 18 meV per atom below the crystal. That structure has a formation energy of −0.379 eV per atom and 21.9 Å³ per atom, and is listed with 14 atoms in its primitive cell. On its own mesh of k-points, that structure's gap is zero in r²SCAN.", "The relaxed crystal is itself among the listed phases, one built by analogy with a form of Ni₃Bi₂S₂.", "No lower state came from starting with parallel spins.", "Its electrons could fill whole bands, but these overlap the next by at least 1.04 eV."]}, "run_times": {"relaxation_and_ground_state": ["The learned potential PET-MAD, first guess at the structure, which DFT may not use (14 atoms): 12 s on 4 vCPUs (AMD EPYC).", "r²SCAN single point, 2 runs (14 atoms): 27 s (105 k-points, light settings) and 28 s (3×3×3 k-mesh, spin-polarised) on 4 vCPUs (Intel Xeon).", "r²SCAN single point, 3 runs (14 atoms): from 16 s (105 k-points, spin-polarised, light settings) to 21 s (288 k-points) on 16 vCPUs (Intel Xeon), summing to 53 s.", "r²SCAN relaxation (14 atoms, 5×5×5 k-mesh, 8 steps): 21 s on 16 vCPUs (Intel Xeon).", "r²SCAN single point with band energies (14 atoms, 180 k-points, bands at 239 k-points): 32 s on 16 vCPUs (Intel Xeon).", "r²SCAN single point with density of states (14 atoms, 4×4×4 k-mesh, 8×8×8 k-mesh for the density of states): 16 s on 16 vCPUs (Intel Xeon).", "r²SCAN+SOC single point with density of states (14 atoms, 4×4×4 k-mesh, 8×8×8 k-mesh for the density of states): 96 s on 16 vCPUs (Intel Xeon).", "Together these used 63 vCPU-minutes."]}}